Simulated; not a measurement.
{"formula": "KNaZnCl4", "space_group": "P2_1/m", "property": "refractive index and optical absorption", "method": {"name": "r²SCAN+rVV10 by independent particles, moved to HSE06's gap, without excitons, local fields, phonons or spin–orbit coupling", "program": "dft", "known_error": "In our tests on 54 crystals with direct gaps over 1.2 eV, it missed the refractive index measured below the gap by 3% on average, while Abbe numbers were about a quarter too high, and absorption near the edge was often only half the measured."}, "notes": ["The onsets rest on HSE06's gap, which is too narrow in such halides, and leave out excitons, which lower a real edge and so take back part of that error. In our tests on five, that gap lay from 1.5 eV under the measured edge of absorption to 0.3 above it.", "The remaining notes are on the crystal's structure and ground state.", "The gap of a halide in r²SCAN+rVV10 is typically 25 to 35% too narrow, by our tests."], "values": {"refractive_index_at_long_wavelengths": 1.64, "electronic_permittivity": 2.68, "refractive_index_at_589_nm": 1.66, "refractive_index_at_589_nm_by_polarisation": {"along b": 1.65, "at 17° from c": 1.66, "at 34° from a": 1.66}, "birefringence_at_long_wavelengths": 0.015, "birefringence_at_589_nm": 0.015, "abbe_number": 47, "onset_of_direct_absorption_at_1_per_μm_eV": 6.02, "onset_above_band_gap_eV": 0.06, "onset_of_direct_absorption_at_10_per_μm_eV": 6.77, "direct_absorption_at_589_nm_per_μm": 0, "efficiency_of_an_ideal_solar_cell_0.5_μm_thick_by_direct_absorption_percent": 0.0}, "structure": {"cell": {"a": 6.621, "b": 6.853, "c": 8.236, "beta": 107.39}, "sites": [["K", "2e", 0.2443, 0.25, 0.0564], ["Na", "2e", 0.2204, 0.25, 0.5549], ["Zn", "2e", 0.7672, 0.25, 0.6769], ["Cl", "2e", 0.5504, 0.25, 0.411], ["Cl", "2e", 0.5786, 0.25, 0.8636], ["Cl", "4f", 0, 0.4974, 0.2722]], "relaxed_in": "r²SCAN+rVV10", "starting_structure": "a calculated one from the Alexandria database"}, "ground_state": {"method": "r²SCAN+rVV10", "program": "dft", "energy_above_hull_meV_per_atom": 16, "magnetic_order": "none"}, "notes_on_the_results": {"notes": ["Every transition is moved up by 0.83 eV, which makes the least direct gap 5.96 eV, as in HSE06. That is also its band gap.", "The transition across r²SCAN+rVV10's least direct gap, at Γ, is allowed: its Kane energy 2|p|²/m is 2.38 eV, as a mean over polarisations.", "Some polarisation reaches 1 per μm at 5.97 eV, and at 6.37 eV all of them do, a spread of 0.40 eV. The first polarisation lies along b and the last nearly perpendicular to the ab plane, 90° apart.", "Up to 13 eV, the mean ε₂, smoothed by 0.1 eV, has peaks of 1.9 at 8.0 eV, 4.8 at 9.6 eV and 4.2 at 10.7 eV."]}, "run_times": {"this_property": ["HSE06 single point with band energies (14 atoms, 20 k-points, bands at 7 k-points): 27 s on 16 vCPUs (Intel Xeon).", "r²SCAN+rVV10 single point with independent-particle optics (14 atoms, 48 k-points, 24-point k-mesh for the optics, 123 bands, k·p interpolation between the k-points): 54 s on 4 vCPUs (AMD EPYC).", "r²SCAN+rVV10 single point with independent-particle optics (14 atoms, 48 k-points, 1 k-point for the optics, 37 empty bands): 23 s on 4 vCPUs (AMD EPYC).", "Together these used 12 vCPU-minutes."]}}